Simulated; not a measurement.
{"fragment": "AlFI", "formula": "AlFI", "face": "IrAl(110)", "about": "Part of a network of reactions for the thermal atomic layer deposition of IrAl on itself. The slab was cut from the crystal at rev-vdW-DF2's lattice (a = 3.006 Å), and is 6.5 Å thick, with its lowest 50% of atoms held and Al and Ir outermost. In rev-vdW-DF2 it had the lowest surface energy, by only 1 to 3%, of 8 endings of 5 low-index faces that aren't polar, each in its smallest cell, at chemical potentials midway between those of the film's equilibria with its two neighbouring solids. In rev-vdW-DF2's tests of this slab with Cl, CO and an adatom, a finer k-mesh than the energies' moved an energy of adsorption by up to 0.04 eV (2.2%), a wider cell (where the site was the same) by 0.02 eV (1.0%), and more held layers by 0.08 eV (4.1%), where the percentages are of those energies' mean size.", "method": "Plane-wave PAW DFT. rev-vdW-DF2 made the structures and vibrations, from starts that learned potentials proposed, and r²SCAN+rVV10, optB88-vdW and RPBE are single points on those structures. optB88-vdW is close kin to rev-vdW-DF2, so their agreement shows little, and RPBE has no dispersion, so it binds large fragments too weakly. A star marks what is adsorbed. Each fragment is alone in its cell on a clean face, where a film that grows is crowded and rough. Energies are electronic, with no zero-point energy unless they say so. The slab is Al32Ir32, with its lowest 32 atoms held, in a cell of 1.02 nm² by 25 Å, with a dipole correction. Its k-mesh is 2×2 shifted for structures and 3×3 for energies, which are extrapolated from a Gaussian smearing of 0.2 eV. Each energy had a search for lower electronic states. rev-vdW-DF2's also tested for a magnet, and the other methods have spin only where it found one. Free molecules and solids were relaxed in rev-vdW-DF2 too, in cells and meshes of their own, and each method has one cutoff for them and the slab. Atoms count as bonded within 1.22 times the sum of their covalent radii plus 0.1 Å, and hollows of different stacking aren't told apart. Wavenumbers are with the slab held still, so by the reduced mass the stretch of a bond to one of its atoms is too low, by up to about half where that atom is much the lighter.", "search": "The learned potential PET-MAD relaxed 112 starts, which were made by docking it at random sites. It then tried 64 changes to the lowest. Another learned potential relaxed 144 more starts. DFT relaxed 6 of the proposed structures.", "known_errors": ["Against 9 binding energies of H, O and small molecules on Ru, Rh and Ir, derived from measurements, the mean absolute error was 0.33 eV (29% of the mean size) in rev-vdW-DF2, 0.49 (43%) in r²SCAN+rVV10, 0.33 (29%) in optB88-vdW and 0.29 (25%) in RPBE. In rev-vdW-DF2, all of them were too strong. RPBE's error is mostly that of NH₃ and two alkanes, which it binds too weakly or not at all. In rev-vdW-DF2, 7 differences between them of over 0.2 eV (0.61 on average) were 25% off, and 100% had the right sign. So rev-vdW-DF2 missed our pass mark (0.2 eV and 25%, with differences under 50% off and 85% right in sign). Trends between faces are barely tested. No measured case had a halogen, a precursor or a large ligand, or was on Mo or a compound.", "In all 26 whole reactions that were checked against tabulated enthalpies (of metal halides, carbonyls and RuO₄), all four methods put the way from the gaseous precursor to the film too far uphill, by a mean 1.6 to 1.9 eV a molecule (47% to 57% of the mean size). Their spread doesn't show this error, and how it's shared among the steps is unknown.", "A random 75 early fragments were searched again, about three times as hard and from another seed. In rev-vdW-DF2 that found a state over 0.1 eV lower (3% of a mean formation energy) in 6 of them, by at most 0.8 eV. The larger ones among them had had about 50 to 65 starts on PET-MAD, where later ones have 112."], "first_starts_that_became_something_else_on_PET-MAD": {"AlF* + I*": 47}, "formation_energy_eV": {"reaction": "Al(solid) + HF(g) + HI(g) → AlFI* + H2(g)", "rev-vdW-DF2": -4.43, "r²SCAN+rVV10": -4.74, "optB88-vdW": -4.59, "RPBE": -3.69, "range": "1.05 eV, 24% of their mean size (0.31 eV without RPBE)", "signs": "agree"}, "in_rev-vdW-DF2": {"bonded": "Al to 2 Al and 1 Ir; I to 1 Ir", "bonds_to_the_slab_Å": {"Al1–Ir(s)": [2.35], "Al1–Al(s)": [3.08, 3.1], "I3–Ir(s)": [2.77]}, "own_bonds_Å": {"Al1–F2": 1.66, "Al1–I3": 2.8}, "bader_charge_e": 0.71, "bader_charges_e": {"Al1": 2.0, "F2": -0.88, "I3": -0.42}, "work_function_eV": {"clean": 5.22, "with_it": 5.3}, "d_band_centre_of_the_bonded_atoms_when_clean_eV": -1.69, "largest_move_of_a_slab_atom_Å": 0.16, "wavenumbers_cm-1": "23 37 64 102 122 149 175 291 826", "poses_and_their_eV_above_it_on_the_structures_mesh": [["Al to 2 Al and 1 Ir; I to 1 Ir", 0.0], ["Al to 2 Al and 2 Ir; F to 1 Al", 0.03], ["Al to 1 Ir; I to 1 Ir", 0.03]], "structure_Å": "Al1 0.00 0.00 2.09; F2 -0.43 0.32 3.66; I3 2.25 -1.61 2.48; Al(s) 0.27 -2.13 -0.14; Al(s) 2.08 0.43 -0.15; Ir(s) -0.55 0.37 -0.16; Ir(s) 2.92 -2.09 -0.17"}, "doubts": ["Some of these results are doubtful; see the notes after them."], "notes_on_the_results": {"doubts": ["In DFT 1 of its 6 starts didn't stay whole, and the lowest of those became AlF* + I*, so this minimum may be a high and short-lived one, whose energy is no guide to how strongly the face binds it."]}, "run_times": ["a search for a fragment's poses with the learned potential PET-MAD (67 atoms): 366 s on 16 vCPUs (Intel Xeon).", "relaxations with a learned potential, and not DFT (67 atoms): 19 s on one shared H100.", "rev-vdW-DF2 relaxation of a slab, 7 runs (64 to 67 atoms): 18 to 125 s each on 16 vCPUs (AMD EPYC, Intel Xeon).", "rev-vdW-DF2 single point on a slab, with a search for lower electronic states, 4 runs (64 to 67 atoms): 13 to 534 s each on 16 vCPUs (AMD EPYC, Intel Xeon).", "r²SCAN+rVV10 single point on a slab, with a search for lower electronic states, 2 runs (64 to 67 atoms): 79 to 92 s each on 16 vCPUs (AMD EPYC).", "optB88-vdW single point on a slab, with a search for lower electronic states, 2 runs (64 to 67 atoms): 30 to 49 s each on 16 vCPUs (AMD EPYC, Intel Xeon).", "RPBE single point on a slab, with a search for lower electronic states, 2 runs (64 to 67 atoms): 19 to 34 s each on 16 vCPUs (AMD EPYC).", "rev-vdW-DF2 force constants of an adsorbate by finite differences in the DFT code (67 atoms): 177 s on 16 vCPUs (AMD EPYC)."]}